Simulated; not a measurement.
{"material": "amorphous HfSiO₄", "defect": "Re in place of Hf", "method": "These results are calculated by density functional theory, in the hybrid HSE06 unless a key names another functional. The film is modelled by 6 periodic cells, with no surface, which were chosen from 8 for a low energy, a wide gap and few dangling bonds. First the learned potential PET-MAD-S 1.6 quenched them from the melt at about 70 K/ps, with springs to keep hot anions from pairing. r²SCAN then aged each by keeping whichever of over 100 local disturbances lowered it, and r²SCAN+rVV10 relaxed it to zero stress. Plain r²SCAN then relaxed its atoms once more. Each site is a random Hf atom of a cell. The film only relaxes about the defect, and isn't melted or annealed with it, so an impurity that was there during growth may be bonded otherwise. Our plane-wave PAW DFT code relaxed each charge at fixed volume and spin, first in r²SCAN (500 eV) from distorted starts and from the neighbouring charges' structures, and then in HSE06 (450 eV) from the best of those, at Γ. Spin–orbit coupling and zero-point motion are left out. Charged cells have Kumagai and Oba's correction, and vertical levels that of Gake et al., both in our own code, with the film's dielectric constants from perturbation theory in r²SCAN, at Γ in one to three of its cells.", "known_error": "In our tests, mostly on vacancies, H and main-group guests in oxides and nitrides, a site's thermodynamic level in HSE06 moved by 0.05 eV in VASP at the same structures (root mean square), by 0.2 in a cell four times as large, and by 0.2 with 60% more starts, which moved a mean of six sites by 0.1. Most hardly moved, and a few by 1 eV or more. Those starts moved HSE06's vertical levels by 0.4 eV, and formation energies in both HSE06 and r²SCAN by 0.2, apart from two sites in Si₃N₄. Where we compared them, HSE06's gaps of such cells lay from about 1.5 eV under measured ones (SiO₂ and AlN) to about 1 over (Nb₂O₅), so whether a level near an edge is in a real film's gap isn't settled.", "check_against_measurements": "In HSE06, eleven vertical levels in amorphous oxides were 0.9 eV from measured absorption, photoemission and detrapping energies (root mean square), which misses our bar of 0.6, though an absorption also has the attraction that these leave out. The error in a change was 1.2 eV, against 2.1 for predicting none. HSE06's thermodynamic levels in two silicate glasses failed against redox potentials in melts: under 80% of pairs were in order, and changes were worse than predicting none. A melt compensates each charge and these cells don't, and the errors follow the defect's charge, by about 1 eV for each unit.", "definitions": "A level is the Fermi level at which two relaxed charges are equal in energy, whatever barrier lies between them. A vertical level keeps the atoms of its first charge, and has no attraction between electron and hole. Each method's edges are its own highest filled and lowest empty levels of the same cell with nothing added. They can be tail states, and they and the film's own traps can lie on the miscoordinated atoms that a fast quench leaves. U is the level at which a charge gains an electron less that at which it loses one. It is given only at sites where every carrier is on or beside the defect, and the spin on the Re changes in both steps with no bond between anions made or broken, so its mean needn't be the difference of the mean levels. A carrier counts as spread if under about half of it lies in a sphere of 15 atoms' volume. So small a cell can't hold a shallow, hydrogen-like state. A state with no unpaired electron is spin-restricted. Each method has its own state of each charge, which is the lowest that it found, except that one with a spread carrier has to be 0.7 eV lower to count, and one with a carrier trapped elsewhere 0.5 eV. Charges that weren't tried can be lower, as the film itself can trap further carriers. A bond is any contact within 0.45 Å of the covalent radii's sum that no third atom bridges at over 80°. Formation energies have the Fermi level at the method's own valence edge, and exchange atoms with hcp Re and hcp Hf. They leave out what the glass itself gained, where undoing the defect shows a gain. If the Re held all the change, its formal valence would be the charge plus 4. An atom's spin or share is that in its Voronoi cell.", "charges_tried": ["+3", "+2", "+1", "0", "−1"], "site": "1 of 6", "place_angstrom": [3.25, 3.2, 6.67], "bonds_of_the_Hf_that_was_there_in_r2scan": "O at 1.97, O at 1.98, O at 2.04, O at 2.15, O at 2.19, O at 2.47 Å", "the_host_cells_atoms_by_number_of_bonds_in_r2scan": {"Hf": {"5": 2, "6": 12, "7": 2, "8": 2}, "O": {"2": 36, "3": 31, "4": 5}, "Si": {"4": 17, "5": 1}}, "structure_before_relaxing_made_from_the_r2scan_host": {"lattice_angstrom": [[11.572, 0.355, 0.356], [0.357, 11.033, -0.283], [0.352, -0.285, 11.253]], "positions_angstrom": {"Hf1": [8.77, 5.44, 6.01], "Hf2": [0.59, 6.2, 6.61], "Hf3": [2.67, 8.62, 6.15], "Hf4": [2.84, 6.57, 9.41], "Hf5": [0.67, 9.71, -0.12], "Hf6": [3.5, 2.41, 3.36], "Hf7": [0.32, 1.63, 1.77], "Hf8": [6.57, 3.13, 6.55], "Hf9": [3.47, 0.75, 0.31], "Hf10": [0.49, 3.52, 4.79], "Hf11": [5.27, 6.72, 6.67], "Hf12": [10.59, 7.65, 10.1], "Hf13": [1.68, 0.74, 9.2], "Hf14": [11.48, 4.37, 10.07], "Hf15": [1.31, 0.48, 5.88], "Hf16": [6.05, 4.79, 9.26], "Hf17": [9.54, 1.51, 6.75], "O18": [0.95, 11.45, 3.17], "O19": [2.25, 2.2, 5.0], "O20": [1.36, 9.3, 1.7], "O21": [9.23, 7.22, 6.86], "O22": [10.44, 0.63, 1.52], "O23": [2.72, 4.37, 1.02], "O24": [3.57, 7.61, -0.39], "O25": [12.03, 2.6, 9.55], "O26": [6.79, 7.86, 6.3], "O27": [2.51, 6.87, 7.48], "O28": [1.27, 7.74, 10.05], "O29": [8.77, 8.81, 4.76], "O30": [7.35, 1.3, 6.93], "O31": [4.82, 6.25, 8.56], "O32": [0.79, 5.78, 1.98], "O33": [4.19, 7.6, 5.08], "O34": [7.98, 6.93, 1.69], "O35": [8.7, 7.55, 10.51], "O36": [-0.24, 2.93, 3.08], "O37": [8.14, 6.01, 4.29], "O38": [10.87, 5.4, 5.78], "O39": [4.35, 8.7, 7.47], "O40": [11.38, 2.32, 6.17], "O41": [5.96, 10.83, 7.88], "O42": [2.33, 1.64, 7.45], "O43": [4.88, 3.63, 7.69], "O44": [1.59, -0.82, 7.57], "O45": [10.54, 9.04, 8.75], "O46": [7.94, 2.31, 10.97], "O47": [0.63, 8.27, 6.69], "O48": [7.37, 4.51, 2.29], "O49": [1.61, 0.21, 11.35], "O50": [9.88, 5.38, 2.55], "O51": [4.13, 5.16, 5.46], "O52": [1.75, 9.58, 4.54], "O53": [8.53, -0.8, 2.84], "O54": [9.13, 0.39, 5.13], "O55": [3.86, 10.68, 9.33], "O56": [8.26, 9.83, 7.06], "O57": [7.31, 3.33, 8.68], "O58": [2.26, 4.65, 9.83], "O59": [8.8, 3.46, 6.42], "O60": [4.78, 4.02, 10.45], "O61": [3.35, 6.24, 2.9], "O62": [3.01, 2.12, 10.37], "O63": [1.59, 4.37, 6.51], "O64": [11.44, 6.11, 8.83], "O65": [4.05, 9.95, 0.64], "O66": [9.31, 1.62, 8.73], "O67": [11.15, 5.99, 11.46], "O68": [11.04, 9.53, 3.81], "O69": [12.18, 10.65, 9.55], "O70": [4.76, 1.98, 5.74], "O71": [7.08, 1.96, 2.25], "O72": [11.33, 11.1, 6.94], "O73": [7.05, 5.64, 10.69], "O74": [2.15, 4.15, 3.54], "O75": [9.59, 4.01, 9.84], "O76": [5.38, 1.24, 0.36], "O77": [3.33, -0.32, 5.83], "O78": [6.33, 10.63, 5.29], "O79": [10.3, 9.41, 0.4], "O80": [6.86, 3.3, 4.59], "O81": [6.02, 8.14, 0.68], "O82": [4.99, 3.48, 2.77], "O83": [5.7, 8.91, 9.7], "O84": [4.37, 0.65, 3.6], "O85": [2.46, 1.77, 1.84], "O86": [7.9, 0.17, 0.53], "O87": [1.85, 6.72, 5.0], "O88": [11.48, 3.96, 0.87], "O89": [6.81, 5.27, 6.91], "Si90": [6.59, 3.31, 3.01], "Si91": [7.07, 10.86, 6.71], "Si92": [3.26, 3.67, 10.72], "Si93": [2.26, 5.2, 2.3], "Si94": [9.12, -0.37, 1.41], "Si95": [0.91, 9.81, 3.16], "Si96": [11.12, 5.43, 1.56], "Si97": [4.96, 9.76, 8.54], "Si98": [8.31, 8.41, 6.26], "Si99": [9.52, 10.05, 4.04], "Si100": [4.74, 8.7, -0.11], "Si101": [7.26, 7.19, 0.26], "Si102": [11.75, 9.94, 8.05], "Si103": [6.94, 1.49, 0.7], "Si104": [8.58, 2.77, 9.56], "Si105": [3.35, 6.29, 4.53], "Si106": [4.61, 0.39, 5.17], "Si107": [8.31, 5.74, 2.7], "Re108": [3.25, 3.2, 6.67]}}, "gap_in_hse06_ev": 5.88, "gap_in_r2scan_ev": 4.72, "levels": [{"charges": "+3/+2", "above_valence_edge_in_hse06_ev": 2.16, "below_conduction_edge_in_hse06_ev": 3.72, "above_valence_edge_in_r2scan_ev": 1.53}, {"charges": "+2/+1", "above_valence_edge_in_hse06_ev": 2.82, "below_conduction_edge_in_hse06_ev": 3.06, "above_valence_edge_in_r2scan_ev": 2.11}, {"charges": "+1/0", "above_valence_edge_in_hse06_ev": 2.79, "below_conduction_edge_in_hse06_ev": 3.09, "above_valence_edge_in_r2scan_ev": 2.05}, {"charges": "0/−1", "above_valence_edge_in_hse06_ev": 3.83, "below_conduction_edge_in_hse06_ev": 2.05, "above_valence_edge_in_r2scan_ev": 3.05}, {"charges": "+2/0", "above_valence_edge_in_hse06_ev": 2.81, "below_conduction_edge_in_hse06_ev": 3.07, "above_valence_edge_in_r2scan_ev": 2.08}], "vertical_levels": [{"from_charge": "+3", "to_charge": "+2", "above_valence_edge_in_hse06_ev": 3.38, "below_conduction_edge_in_hse06_ev": 2.5}, {"from_charge": "+2", "to_charge": "+3", "above_valence_edge_in_hse06_ev": 0.88, "below_conduction_edge_in_hse06_ev": 5.0}, {"from_charge": "+2", "to_charge": "+1", "above_valence_edge_in_hse06_ev": 4.27, "below_conduction_edge_in_hse06_ev": 1.61}, {"from_charge": "+1", "to_charge": "+2", "above_valence_edge_in_hse06_ev": 1.09, "below_conduction_edge_in_hse06_ev": 4.79}, {"from_charge": "+1", "to_charge": "0", "above_valence_edge_in_hse06_ev": 4.59, "below_conduction_edge_in_hse06_ev": 1.29}, {"from_charge": "0", "to_charge": "+1", "above_valence_edge_in_hse06_ev": 1.57, "below_conduction_edge_in_hse06_ev": 4.31}, {"from_charge": "0", "to_charge": "−1", "above_valence_edge_in_hse06_ev": 5.51, "below_conduction_edge_in_hse06_ev": 0.37}, {"from_charge": "−1", "to_charge": "0", "above_valence_edge_in_hse06_ev": 2.59, "below_conduction_edge_in_hse06_ev": 3.29}], "u_by_charge_in_hse06_ev": {"+2": 0.66, "+1": -0.04, "0": 1.04}, "states_in_hse06": [{"charge": "+3", "unpaired_electrons": 0, "lowest_of_the_charges_tried_at_fermi_levels": "below 2.16 eV", "formation_energy_in_r2scan_ev": 1.76, "correction_included_in_hse06_ev": 0.94, "bonds_of_the_added_Re": "O at 1.71, O at 1.75, O at 1.77, O at 1.84, O at 2.10, O at 2.16 Å", "unpaired_electrons_tried_in_either_method": [0], "starts": {"HSE06": 1, "r²SCAN": 9}, "largest_force_ev_per_angstrom": 0.028, "relaxed_positions_of_atoms_that_moved_over_0.15_angstrom": {"Hf2": [0.13, 6.74, 6.68], "Hf3": [2.8, 8.81, 6.3], "Hf6": [3.44, 2.53, 3.46], "Hf7": [0.33, 1.83, 1.53], "Hf11": [5.38, 6.88, 6.71], "Hf14": [11.42, 4.34, 9.89], "Hf15": [1.16, 0.65, 6.03], "O18": [1.28, 10.9, 3.97], "O19": [2.13, 2.3, 5.16], "O21": [9.59, 7.38, 6.71], "O26": [7.14, 7.6, 6.33], "O27": [2.19, 7.26, 7.62], "O28": [1.21, 7.65, 10.28], "O30": [7.37, 1.25, 6.7], "O31": [4.68, 6.22, 8.43], "O32": [0.57, 5.72, 1.91], "O33": [3.91, 7.12, 5.32], "O36": [-0.25, 2.64, 3.19], "O38": [10.75, 5.31, 6.01], "O39": [4.58, 8.77, 7.44], "O40": [11.31, 2.5, 6.29], "O41": [6.14, 10.87, 8.01], "O42": [2.51, 1.67, 7.48], "O43": [4.56, 3.6, 7.79], "O44": [1.64, -0.71, 7.69], "O45": [10.99, 8.7, 8.52], "O47": [0.72, 8.71, 6.25], "O48": [7.12, 4.62, 2.34], "O50": [9.73, 5.11, 2.46], "O51": [3.94, 3.91, 5.25], "O52": [2.23, 8.48, 4.14], "O53": [8.76, -0.73, 2.85], "O54": [9.43, 0.32, 5.17], "O57": [7.12, 3.29, 8.66], "O59": [8.6, 3.49, 6.33], "O60": [4.69, 4.17, 10.42], "O61": [2.99, 6.34, 2.83], "O63": [1.97, 4.22, 7.04], "O66": [9.1, 1.57, 8.67], "O67": [10.97, 5.86, 11.37], "O68": [11.19, 9.27, 3.91], "O70": [4.77, 1.7, 6.2], "O72": [11.35, 11.31, 7.14], "O73": [7.11, 5.73, 10.58], "O74": [1.95, 4.08, 3.41], "O75": [9.54, 3.97, 9.62], "O77": [3.18, -0.45, 5.78], "O78": [6.19, 10.41, 5.42], "O80": [6.57, 3.24, 4.54], "O82": [4.87, 3.38, 2.53], "O84": [4.36, 0.8, 3.81], "O85": [2.38, 1.71, 1.95], "O87": [1.43, 6.19, 5.09], "O89": [6.6, 5.19, 6.92], "Si90": [6.44, 3.3, 2.93], "Si93": [2.06, 5.17, 2.22], "Si95": [1.11, 9.44, 3.31], "Si96": [10.94, 5.34, 1.48], "Si97": [5.11, 9.82, 8.64], "Si98": [8.5, 8.48, 6.18], "Si99": [9.73, 10.01, 4.03], "Si102": [11.88, 10.03, 8.04], "Si105": [2.63, 6.89, 4.28], "Si106": [4.55, 0.31, 5.31]}}, {"charge": "+2", "unpaired_electrons": 1, "carriers": "on or beside the defect", "lowest_of_the_charges_tried_at_fermi_levels": "above 2.16 eV and below 2.81 eV", "formation_energy_in_r2scan_ev": 3.29, "correction_included_in_hse06_ev": 0.31, "bonds_of_the_added_Re": "O at 1.78, O at 1.82, O at 1.83, O at 1.85, O at 2.12, O at 2.14 Å", "atoms_with_most_spin": [{"atom": "Re108", "spin": 0.66}, {"atom": "O63", "spin": 0.14, "from_the_added_atom_angstrom": 1.8, "bonds": "Re at 1.82, Hf at 2.28 Å"}, {"atom": "O43", "spin": 0.12, "from_the_added_atom_angstrom": 1.8, "bonds": "Re at 1.83, Hf at 2.28, Hf at 2.31 Å"}], "unpaired_electrons_tried_in_either_method": [1], "starts": {"HSE06": 1, "r²SCAN": 12}, "largest_force_ev_per_angstrom": 0.017, "relaxed_positions_of_atoms_that_moved_over_0.15_angstrom": {"Hf2": [0.11, 6.72, 6.69], "Hf3": [2.77, 8.8, 6.29], "Hf7": [0.34, 1.84, 1.6], "Hf8": [6.44, 3.05, 6.49], "Hf10": [0.55, 3.71, 4.9], "Hf11": [5.36, 6.87, 6.69], "Hf12": [10.66, 7.61, 10.24], "Hf14": [11.42, 4.34, 9.92], "Hf15": [1.14, 0.66, 6.01], "O18": [1.26, 10.89, 3.95], "O19": [2.13, 2.22, 5.1], "O21": [9.53, 7.36, 6.74], "O26": [7.07, 7.7, 6.33], "O27": [2.16, 7.23, 7.61], "O28": [1.21, 7.65, 10.26], "O30": [7.37, 1.26, 6.74], "O31": [4.66, 6.27, 8.43], "O32": [0.58, 5.7, 1.95], "O33": [3.88, 7.11, 5.3], "O36": [-0.1, 2.7, 3.24], "O38": [10.75, 5.33, 6.07], "O39": [4.54, 8.77, 7.43], "O40": [11.31, 2.51, 6.29], "O41": [6.16, 10.83, 8.05], "O43": [4.64, 3.66, 7.75], "O45": [10.98, 8.69, 8.53], "O47": [0.69, 8.69, 6.24], "O48": [7.15, 4.57, 2.36], "O50": [9.73, 5.11, 2.48], "O51": [4.05, 3.79, 5.21], "O52": [2.22, 8.5, 4.13], "O53": [8.72, -0.75, 2.85], "O54": [9.42, 0.33, 5.15], "O57": [7.13, 3.31, 8.65], "O59": [8.6, 3.49, 6.34], "O60": [4.67, 4.19, 10.44], "O61": [2.99, 6.38, 2.79], "O63": [1.81, 4.15, 6.75], "O66": [9.13, 1.61, 8.67], "O67": [10.99, 5.86, 11.4], "O68": [11.17, 9.27, 3.88], "O70": [4.81, 1.62, 6.32], "O72": [11.32, 11.3, 7.13], "O73": [7.07, 5.72, 10.54], "O75": [9.53, 3.99, 9.67], "O77": [3.18, -0.48, 5.77], "O78": [6.21, 10.39, 5.45], "O80": [6.61, 3.17, 4.55], "O82": [4.91, 3.34, 2.5], "O84": [4.42, 0.82, 3.87], "O87": [1.37, 6.22, 5.03], "O89": [6.62, 5.23, 6.9], "Si90": [6.46, 3.25, 2.95], "Si93": [2.07, 5.16, 2.24], "Si95": [1.1, 9.44, 3.29], "Si96": [10.95, 5.33, 1.51], "Si97": [5.09, 9.79, 8.63], "Si98": [8.47, 8.48, 6.2], "Si99": [9.72, 10.01, 4.03], "Si105": [2.61, 6.89, 4.25], "Si106": [4.56, 0.29, 5.37]}}, {"charge": "+1", "unpaired_electrons": 0, "carriers": "on or beside the defect", "formation_energy_in_r2scan_ev": 5.4, "correction_included_in_hse06_ev": 0.05, "bonds_of_the_added_Re": "O at 1.74, O at 1.82, O at 1.94, O at 2.10, O at 2.12, O at 2.41 Å", "other_minima": [{"uncorrected_energy_over_this_in_hse06_ev": 0.1, "unpaired_electrons": 2}], "unpaired_electrons_tried_in_either_method": [0, 2], "starts": {"HSE06": 2, "r²SCAN": 16}, "largest_force_ev_per_angstrom": 0.047, "relaxed_positions_of_atoms_that_moved_over_0.15_angstrom": {"Hf2": [0.19, 6.66, 6.73], "Hf12": [10.69, 7.57, 10.26], "O21": [9.5, 7.31, 6.78], "O26": [7.02, 7.67, 6.28], "O27": [2.14, 7.17, 7.63], "O28": [1.25, 7.7, 10.26], "O31": [4.66, 6.17, 8.42], "O38": [10.89, 5.38, 5.96], "O43": [4.76, 3.5, 7.6], "O45": [10.97, 8.69, 8.61], "O47": [0.54, 8.57, 6.26], "O52": [1.87, 9.62, 4.43], "O63": [1.84, 4.14, 6.64], "O72": [11.37, 11.24, 7.02], "O87": [1.77, 6.57, 5.19], "Si105": [3.25, 6.18, 4.63]}}, {"charge": "0", "unpaired_electrons": 3, "carriers": "on or beside the defect", "lowest_of_the_charges_tried_at_fermi_levels": "above 2.81 eV and below 3.83 eV", "formation_energy_in_r2scan_ev": 7.46, "bonds_of_the_added_Re": "O at 1.96, O at 1.99, O at 2.00, O at 2.06, O at 2.07, O at 2.15 Å", "atoms_with_most_spin": [{"atom": "Re108", "spin": 2.23}, {"atom": "O43", "spin": 0.15, "from_the_added_atom_angstrom": 2.0, "bonds": "Re at 1.99, Hf at 2.19, Hf at 2.26 Å"}, {"atom": "O42", "spin": 0.15, "from_the_added_atom_angstrom": 2.0, "bonds": "Re at 1.96, Hf at 2.08, Hf at 2.23 Å"}, {"atom": "O63", "spin": 0.13, "from_the_added_atom_angstrom": 2.0, "bonds": "Re at 2.00, Hf at 2.03, Hf at 2.29 Å"}], "other_minima": [{"uncorrected_energy_over_this_in_hse06_ev": 0.38, "unpaired_electrons": 1}], "unpaired_electrons_tried_in_either_method": [1, 3], "starts": {"HSE06": 2, "r²SCAN": 16}, "largest_force_ev_per_angstrom": 0.017, "relaxed_positions_of_atoms_that_moved_over_0.15_angstrom": {"Hf2": [0.57, 6.08, 6.77], "Hf4": [2.92, 6.45, 9.48], "Hf5": [1.08, 9.45, -0.2], "Hf6": [3.5, 2.9, 3.28], "Hf9": [3.49, 0.92, 0.35], "Hf11": [5.43, 6.96, 6.84], "Hf12": [10.5, 7.63, 10.23], "Hf14": [11.32, 4.29, 10.1], "Hf15": [1.44, 0.47, 5.77], "O18": [1.11, 11.37, 3.22], "O22": [10.41, 0.81, 1.6], "O24": [3.15, 8.29, -0.57], "O25": [12.0, 2.51, 9.7], "O26": [6.87, 8.05, 6.3], "O27": [2.55, 6.74, 7.6], "O28": [1.15, 7.42, 10.04], "O30": [7.36, 1.37, 6.78], "O31": [4.99, 6.6, 8.74], "O32": [0.69, 6.02, 1.69], "O33": [4.17, 7.2, 5.27], "O34": [7.62, 6.82, 1.84], "O35": [8.61, 7.57, 10.77], "O36": [-0.45, 2.74, 3.2], "O37": [8.03, 5.96, 4.42], "O43": [4.75, 4.04, 7.49], "O44": [1.81, -0.72, 7.4], "O45": [10.34, 9.02, 8.85], "O47": [0.66, 8.21, 6.93], "O48": [7.67, 4.31, 2.4], "O50": [9.88, 5.65, 2.71], "O51": [3.76, 4.59, 4.94], "O52": [1.78, 9.42, 4.58], "O53": [8.64, -0.85, 2.74], "O55": [3.94, 10.83, 9.29], "O56": [8.36, 9.98, 6.91], "O57": [7.06, 3.23, 8.73], "O58": [1.83, 4.67, 9.97], "O60": [4.23, 4.73, 10.18], "O61": [3.14, 6.29, 2.93], "O62": [3.09, 2.26, 10.37], "O64": [11.21, 6.05, 8.87], "O65": [4.22, 10.15, 0.75], "O66": [9.14, 1.55, 8.69], "O67": [10.79, 5.88, 11.44], "O69": [12.39, 10.41, 9.47], "O70": [4.8, 1.95, 6.14], "O72": [11.26, 10.99, 7.06], "O74": [1.72, 4.25, 3.36], "O75": [9.45, 3.97, 9.64], "O77": [3.35, -0.18, 5.45], "O78": [6.33, 10.73, 5.16], "O79": [10.55, 9.5, 0.37], "O80": [6.62, 3.29, 4.58], "O81": [5.69, 7.92, 0.56], "O82": [5.1, 3.66, 2.47], "O83": [5.73, 9.07, 9.7], "O84": [4.55, 1.28, 3.66], "O87": [1.78, 6.66, 5.13], "O88": [11.35, 4.0, 1.0], "O89": [6.87, 5.4, 7.11], "Si91": [7.09, 10.93, 6.58], "Si92": [3.01, 3.81, 10.72], "Si93": [2.03, 5.35, 2.21], "Si94": [9.26, -0.32, 1.36], "Si96": [10.96, 5.5, 1.56], "Si98": [8.42, 8.52, 6.19], "Si100": [4.65, 8.91, -0.16], "Si101": [7.08, 7.1, 0.33], "Si102": [11.54, 9.83, 8.15], "Si104": [8.44, 2.72, 9.52], "Si105": [3.2, 6.08, 4.55], "Si106": [4.67, 0.62, 5.12], "Re108": [3.22, 3.22, 6.5]}}, {"charge": "−1", "unpaired_electrons": 2, "carriers": "on or beside the defect", "lowest_of_the_charges_tried_at_fermi_levels": "above 3.83 eV", "formation_energy_in_r2scan_ev": 10.5, "correction_included_in_hse06_ev": 0.24, "bonds_of_the_added_Re": "O at 2.00, O at 2.03, O at 2.06, O at 2.08, O at 2.15, O at 2.34 Å", "atoms_with_most_spin": [{"atom": "Re108", "spin": 1.57}, {"atom": "O43", "spin": 0.12, "from_the_added_atom_angstrom": 2.0, "bonds": "Re at 2.00, Hf at 2.10, Hf at 2.29 Å"}, {"atom": "O63", "spin": 0.1, "from_the_added_atom_angstrom": 2.0, "bonds": "Re at 2.03, Hf at 2.05, Hf at 2.18 Å"}], "other_minima": [{"uncorrected_energy_over_this_in_hse06_ev": 0.77, "unpaired_electrons": 4}], "unpaired_electrons_tried_in_either_method": [0, 2, 4], "starts": {"HSE06": 2, "r²SCAN": 20}, "largest_force_ev_per_angstrom": 0.039, "relaxed_positions_of_atoms_that_moved_over_0.15_angstrom": {"Hf6": [3.54, 2.61, 3.45], "Hf13": [1.78, 0.84, 9.1], "O32": [0.83, 5.88, 1.87], "O42": [2.36, 1.65, 7.3], "O43": [4.83, 3.83, 7.54], "O48": [7.57, 4.37, 2.37], "O50": [9.95, 5.52, 2.58], "O70": [4.84, 1.78, 6.18], "O80": [6.73, 3.2, 4.62], "O84": [4.48, 0.9, 3.78], "Re108": [3.34, 3.21, 6.37]}}]}